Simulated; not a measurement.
{"formula": "YMn4Se8", "space_group": "R-3m", "property": "Bader charges", "method": {"name": "r²SCAN, with Bader's analysis of the density", "program": "our DFT code", "known_error": "In our tests on over 100 crystals, our DFT code's and VASP's mean charges of an element differed by 0.01 e in the median, and by about 0.3 e at most, in perchlorates, where our DFT code's match a calculation with all the electrons."}, "notes": ["Sites are numbered by element in the order of the structure's list, and are given only where an element's atoms differ by 0.05 e or more.", "A Bader charge is not an oxidation state: in a salt it's usually smaller, and in an alloy it also counts how the atoms share the space.", "Our own script averages the atoms' charges, and gives any maximum of the density on a bond between two like atoms of a non-metal or metalloid to those atoms.", "Electrons between the atoms, as in an electride, count as an atom's unless the density has a maximum there.", "The remaining notes are on the crystal's structure and ground state.", "Without a U, r²SCAN can turn an insulating sulfide or selenide with moments into a metal, as r²SCAN did GaV₄S₈ in our tests, though most such metals had no gap in HSE06 either.", "r²SCAN can give a metal moments that are too large, or that the real one lacks, and can choose the wrong order."], "caution": "The crystal's structure or ground state is in some doubt; see the notes after the results.", "structure": {"cell": {"a": 7.434, "c": 19.845}, "sites": [["Y", "3a", 0, 0, 0], ["Mn", "3b", 0, 0, 0.5], ["Mn", "9d", 0.5, 0, 0.5], ["Se", "6c", 0, 0, 0.2348], ["Se", "18h", 0.1644, 0.8356, 0.0942]], "relaxed_in": "r²SCAN", "starting_structure": "a calculated one from the Alexandria database"}, "values": {"mean_charges_e": {"Y": 1.97, "Mn": 1.2, "Se": -0.85}, "charges_of_unlike_sites_e": {"Se1": -0.66, "Se2": -0.91}, "mean_basin_volumes_Å3": {"Y": 15.3, "Mn": 11.0, "Se": 32.1}}, "ground_state": {"method": "r²SCAN", "program": "our DFT code", "energy_above_hull_meV_per_atom": 62, "magnetic_order": "ferromagnetic"}, "notes_on_the_results": {"notes": ["The remaining notes are on the crystal's structure and ground state.", "The Mn ions lie on a symmetry axis and, by a rough count from the net moment, may have their d level partly filled, and no run started from a Jahn–Teller distortion that alternates from ion to ion. So r²SCAN could have missed a gap that needs such a distortion, or an order of the orbitals or charges."]}, "run_times": {"this_property": ["Our DFT code, r²SCAN single point with Bader charges (13 atoms, 400 k-points, spin-polarised): 45 s on 16 vCPUs (AMD EPYC)."]}}